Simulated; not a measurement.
{"formula": "Sc5ON4", "space_group": "Immm", "property": "electric field gradients and quadrupole couplings", "method": {"name": "r²SCAN", "program": "dft", "known_error": "In our tests on 74 crystals, 83 quadrupole couplings of various elements lay typically 10% from the measured ones, and within 25% four times in five, though small ones can be far off."}, "notes": ["The gradients are for atoms at rest. Vzz is the tensor's principal value of largest size. A coupling is the size of eQVzz/h, for the isotope's tabulated quadrupole moment Q (Stone, IAEA, INDC(NDS)-0833, 2021). A site's number counts its element's sites in the structure's order."], "caution": "Some of these results are doubtful; see the notes after them.", "structure": {"cell": {"a": 3.17, "b": 4.479, "c": 15.878}, "sites": [["Sc", "2a", 0, 0, 0], ["Sc", "4i", 0, 0, 0.1998], ["Sc", "4i", 0, 0, 0.3954], ["O", "2d", 0.5, 0, 0.5], ["N", "4j", 0.5, 0, 0.098], ["N", "4j", 0.5, 0, 0.3019]], "relaxed_in": "r²SCAN", "starting_structure": "a calculated one from the Alexandria database"}, "values": {"sites": {"Sc1": {"Vzz_1e21_V_per_m2": 5.43, "asymmetry": 0.04, "Vzz_axis": "along b (towards a neighbouring O)", "isotope": "45Sc", "quadrupole_coupling_size_MHz": 28.9, "highest_NQR_line_MHz": 6.19}, "Sc2": {"Vzz_1e21_V_per_m2": -0.72, "asymmetry": 0.36, "Vzz_axis": "along b (towards a neighbouring N)", "isotope": "45Sc", "quadrupole_coupling_size_MHz": 3.82, "highest_NQR_line_MHz": 0.807}, "Sc3": {"Vzz_1e21_V_per_m2": -2.22, "asymmetry": 0.38, "Vzz_axis": "along b (towards a neighbouring N)", "isotope": "45Sc", "quadrupole_coupling_size_MHz": 11.8, "highest_NQR_line_MHz": 2.49}, "O": {"Vzz_1e21_V_per_m2": 0.52, "asymmetry": 0.45, "isotope": "17O", "quadrupole_coupling_size_MHz": 0.32, "highest_NQR_line_MHz": 0.092}, "N1": {"Vzz_1e21_V_per_m2": 0.23, "asymmetry": 0.47, "isotope": "14N", "quadrupole_coupling_size_MHz": 0.112, "highest_NQR_line_MHz": 0.097}, "N2": {"Vzz_1e21_V_per_m2": -0.21, "asymmetry": 0.32, "isotope": "14N", "quadrupole_coupling_size_MHz": 0.104, "highest_NQR_line_MHz": 0.086}}}, "ground_state": {"method": "r²SCAN", "program": "dft", "energy_above_hull_meV_per_atom": 4, "magnetic_order": "none"}, "notes_on_the_results": {"notes": ["At O, N1 and N2, a coarser mesh of k-points may change the gradient by up to a quarter, or by 0.04 × 10²¹ V/m² where it is small."]}, "run_times": {"this_property": ["r²SCAN single point with electric field gradients, 2 runs (10 atoms): 12 s (1,620 k-points) and 28 s (3,840 k-points) on 16 vCPUs (AMD EPYC)."]}}